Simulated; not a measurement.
{"formula": "CrTiVO6", "space_group": "P4_2nm", "property": "lattice thermal conductivity", "of": {"temperature_K": 300}, "method": {"name": "harmonic phonons by finite displacements in r²SCAN+U", "program": "Our DFT code for the forces and phonopy 4.13 for the interpolation, with our own scripts for the force constants and sums", "known_error": "In our tests of r²SCAN, 11 of 136 crystals with a measured structure had an imaginary mode, and in 7 crystals whose lowest mode was at 20i to 73i cm⁻¹, VASP's lay within 9 cm⁻¹ of it."}, "notes": ["The remaining notes are on the crystal's structure and ground state.", "In our tests on oxides, the gap in r²SCAN with a U missed measured ones by 0.5 eV on average, and was about as often too wide as too narrow.", "r²SCAN+U can choose the wrong magnetic order, or give one to a crystal that really has none."], "caution": "Some of these results are doubtful; see the notes after them.", "values": {"conductivity_W_per_m_K": null}, "structure": {"cell": {"a": 4.545, "c": 8.716}, "sites": [["Cr", "2a", 0, 0, 0], ["Ti", "2a", 0, 0, 0.3275], ["V", "2a", 0, 0, 0.6636], ["O", "4c", 0.1932, 0.1932, 0.511], ["O", "4c", 0.1927, 0.1927, 0.8279], ["O", "4c", 0.2019, 0.2019, 0.1706]], "relaxed_in": "r²SCAN+U (U = 1 eV on Cr, 1.4 eV on Ti and 1 eV on V)", "starting_structure": "a calculated one from the Alexandria database"}, "ground_state": {"method": "r²SCAN+U", "program": "our DFT code", "energy_above_hull_meV_per_atom": 52, "magnetic_order": "ferromagnetic"}, "notes_on_the_results": {"notes": ["No conductivity was calculated, since the Boltzmann equation needs every phonon to be real.", "There are imaginary modes at 6 of the 6 wavevectors that were calculated. The lowest calculated mode is 151i cm⁻¹ at M. It has 49% of its kinetic energy on V and 45% on Ti, and moves the atoms mostly perpendicular to c. So the crystal would distort at 0 K, unless zero-point motion prevents it. Heat can make such a structure stable, which harmonic phonons can't show."]}, "run_times": {"this_property": ["Our DFT code, r²SCAN+U single point, 75 runs (spin-polarised): from 24 s (18 atoms, 512 k-points) to 4.9 min (36 atoms, 256 k-points) on 16 vCPUs, summing to 3.6 h.", "Our DFT code, PBEsol+U single point, 3 runs (18 atoms, spin-polarised): from 15 s (75 k-points) to 37 s (256 k-points) on 4 vCPUs, summing to 83 s.", "Our DFT code, PBEsol+U relaxation (18 atoms, 100 k-points, spin-polarised, 7 steps): 20 s on 16 vCPUs (AMD EPYC).", "Our DFT code, PBEsol+U single point with band energies (18 atoms, 192 k-points, bands at 87 k-points, spin-polarised): 21 s on 16 vCPUs (AMD EPYC).", "Our DFT code, PBEsol+U single point with band energies (18 atoms, 192 k-points, bands at 22 k-points, spin-polarised): 40 s on 4 vCPUs (Intel Xeon).", "Our DFT code, PBEsol+U DFPT permittivity and Born charges with their ground state (18 atoms, 192 k-points, further k-points of its own for the field's response, spin-polarised): 69 s on 16 vCPUs (AMD EPYC).", "phonopy, phonon spectrum and thermal properties from given force constants (18 atoms): 3 s on 4 vCPUs (AMD EPYC).", "phonopy, phonon density of states from given force constants (18 atoms): 2 s on 4 vCPUs (AMD EPYC).", "Together these used 59 vCPU-hours."]}}